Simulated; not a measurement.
{"formula": "CuAl2Br8", "space_group": "C2/m", "property": "Bader charges", "method": {"name": "r²SCAN+U+rVV10 (U = 3 eV on Cu), with Bader's analysis of the density", "program": "our DFT code", "known_error": "In our tests on over 100 crystals, our DFT code's and VASP's mean charges of an element differed by 0.01 e in the median, and by about 0.3 e at most, in perchlorates, where our DFT code's match a calculation with all the electrons."}, "notes": ["Sites are numbered by element in the order of the structure's list, and are given only where an element's atoms differ by 0.05 e or more.", "A Bader charge is not an oxidation state: in a salt it's usually smaller, and in an alloy it also counts how the atoms share the space.", "Our own script averages the atoms' charges, and gives any maximum of the density on a bond between two like atoms of a non-metal or metalloid to those atoms.", "The remaining notes are on the crystal's structure and ground state.", "In our tests on five chlorides and bromides, the gap in r²SCAN with a U was up to 1.5 eV too narrow.", "r²SCAN+U+rVV10 can choose the wrong magnetic order, or give one to a crystal that really has none."], "caution": "The crystal's structure or ground state is in some doubt; see the notes after the results.", "structure": {"cell": {"a": 13.226, "b": 7.995, "c": 6.309, "beta": 92.74}, "sites": [["Cu", "2a", 0, 0, 0], ["Al", "4i", 0.183, 0, 0.3771], ["Br", "4i", 0.1807, 0, 0.7379], ["Br", "4i", 0.344, 0, 0.2726], ["Br", "8j", 0.0832, 0.2174, 0.2238]], "relaxed_in": "r²SCAN+U+rVV10 (U = 3 eV on Cu)", "starting_structure": "a calculated one from the Alexandria database"}, "values": {"mean_charges_e": {"Cu": 0.83, "Al": 2.36, "Br": -0.69}, "charges_of_unlike_sites_e": {"Br1": -0.77, "Br2": -0.77, "Br3": -0.62}, "mean_basin_volumes_Å3": {"Cu": 12.1, "Al": 5.4, "Br": 38.5}}, "ground_state": {"method": "r²SCAN+U+rVV10", "program": "our DFT code", "energy_above_hull_meV_per_atom": 12, "magnetic_order": "antiferromagnetic", "kind_of_order_is_decided_in_this_method": false}, "notes_on_the_results": {"notes": ["The remaining notes are on the crystal's structure and ground state.", "The crystal's relaxation moved far from the starting structure.", "Another structure of this formula, one built by analogy in space group P2_1/c, lies 5 meV per atom below the crystal.", "The magnetic order is undecided, since the lowest states are too close to rank with confidence."]}, "run_times": {"this_property": ["Our DFT code, r²SCAN+U+rVV10 single point with Bader charges (22 atoms, 60 k-points, spin-polarised): 86 s on 16 vCPUs (Intel Xeon)."]}}